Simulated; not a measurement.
{"formula": "Li6Pb2O7", "space_group": "P-1", "property": "relaxed structure and formation energy", "method": {"name": "r²SCAN", "program": "dft", "known_error": "On oxides and halides in our tests, it missed measured formation enthalpies by 0.07 eV per atom and volumes by 1% on average. Its competing phases and elements may have used any of our builds. Put on one zero, their energies agreed within 0.13 meV per atom in nine of ten, but about one magnetic run in fifty ended in another state."}, "notes": ["The values with spin–orbit coupling rest on a further run, with no atom moved. All the others leave it out. In our tests on four compounds of Pb, formation energies lay 0.12 eV per atom below measured enthalpies on average without the coupling, and 0.03 below with it.", "The hull is built from a list of measured and predicted phases of these elements, in the same method. Most of those were relaxed by a learned potential and then loosely by DFT, which in a few left the potential's cell as it was.", "Without spin–orbit coupling, which lowers free atoms of Tl, Pb, Bi and Po, the cohesive energy is too high.", "A label such as Li1 counts that element's sites, in the structure's order.", "The formation energy is relative to bcc Li, fcc Pb and O₂ molecules.", "Our list of phases has no other structure of this formula, so none was compared.", "The gap in r²SCAN is typically 20 to 30% too narrow, by our tests."], "values": {"formation_energy_eV_per_atom": -1.663, "energy_above_hull_meV_per_atom": 16, "cohesive_energy_eV_per_atom": 3.99, "band_gap_eV": 1.93, "gap_is_direct": false, "least_direct_gap_eV": 1.97, "density_g_per_cm3": 5.53, "volume_Å3_per_atom": 11.37, "magnetic_order": "none", "formation_energy_with_spin_orbit_eV_per_atom": -1.63, "band_gap_with_spin_orbit_eV": 1.94, "least_direct_gap_with_spin_orbit_eV": 1.98, "dimensions_of_bonding": 3, "is_polar": false, "nearest_neighbours_Å": {"Li–O": 1.88, "Pb–O": 2.08}, "neighbours": {"Li1": "5 O (3 at 1.88 to 1.94, 1 at 2.38 and 1 at 2.77 Å) and 4 Li (1 at 2.47 and 3 at 2.78 Å)", "Li2": "5 O at 1.98 to 2.50 Å [LiO₅ square pyramid]", "Li3": "4 O at 1.90 to 2.10 Å [LiO₄, with angles of 94 to 142°]", "Pb": "6 O at 2.08 to 2.29 Å [PbO₆ octahedron, uneven bonds, angles 84 to 101°]", "O1": "2 Pb at 2.18 Å and 4 Li (2 at 2.23 and 2 at 2.38 Å)", "O2": "4 Li at 1.88 to 1.98 Å and 1 Pb at 2.08 Å", "O3": "4 Li (3 at 1.92 to 2.12 and 1 at 2.50 Å) and 2 Pb at 2.19 and 2.29 Å", "O4": "4 Li (3 at 1.95 to 2.10 and 1 at 2.77 Å) and 2 Pb at 2.19 and 2.20 Å"}, "shortest_distances_of_other_pairs_Å": {"Li–Li": 2.44, "Li–Pb": 2.87, "Pb–Pb": 3.26}, "lowest_mixture_of_other_formulas": [{"formula": "Li4PbO4", "space_group": "Cmcm", "share_of_atoms": 0.6, "formation_energy_eV_per_atom": -1.742, "structure_is_from": "the Materials Project"}, {"formula": "Li2PbO3", "space_group": "C2/c", "share_of_atoms": 0.4, "formation_energy_eV_per_atom": -1.583, "structure_is_from": "the Materials Project"}], "energy_above_that_mixture_meV_per_atom": 16}, "structure": {"cell": {"a": 5.569, "b": 5.499, "c": 6.112, "alpha": 67.2, "beta": 85.45, "gamma": 81.47}, "sites": [["Li", "2i", 0.123, 0.3756, 0.6782], ["Li", "2i", 0.138, 0.2499, 0.1641], ["Li", "2i", 0.4829, 0.7627, 0.5786], ["Pb", "2i", 0.3492, 0.7466, 0.0694], ["O", "1a", 0, 0, 0], ["O", "2i", 0.2078, 0.4482, 0.3572], ["O", "2i", 0.2874, 0.5254, 0.8519], ["O", "2i", 0.4616, -0.0084, 0.2438]], "relaxed_in": "r²SCAN", "before_relaxation": {"source": "a calculated one from the Open Quantum Materials Database", "space_group": "P-1", "cell": {"a": 5.4, "b": 5.44, "c": 6.069, "alpha": 71.89, "beta": 89.09, "gamma": 80.4}, "sites": [["Li", "2i", 0.1213, 0.3285, 0.6781], ["Li", "2i", 0.128, 0.2782, 0.1683], ["Li", "2i", 0.4373, 0.7394, 0.5637], ["Pb", "2i", 0.3604, 0.7508, 0.0729], ["O", "1a", 0, 0, 0], ["O", "2i", 0.2356, 0.4971, 0.3753], ["O", "2i", 0.2555, 0.5177, 0.8643], ["O", "2i", 0.4883, 0.0074, 0.2493]]}}, "notes_on_the_results": {"notes": ["DFT reaches this structure both by itself and after a learned potential has taken the relaxation's first steps. No distortion of lower symmetry was looked for, except any that an order of spins or orbitals brings, so the crystal may be unstable against one.", "Through its 5 O, Li1 shares edges with 4 Li and 3 Pb, and corners with 7 Li (Li–O–Li 99 to 180°) and 2 Pb. Through its 5 O, Li2 shares edges with 4 Li and 4 Pb, and corners with 7 Li (Li–O–Li 106 to 180°) and 1 Pb. Through its 4 O, Li3 shares edges with 3 Li and 2 Pb, and corners with 6 Li (Li–O–Li 99 to 173°) and 3 Pb. Through its 6 O, Pb shares edges with 9 Li and 2 Pb, and corners with 6 Li and 1 Pb (Pb–O–Pb 180°).", "No moments survive from a start with parallel spins.", "The band gap is indirect, from a point near k = (0.1, 0.29, 0.17) to Γ. The least direct gap lies at Γ. Here k is in the reciprocal axes of the conventional cell."]}, "run_times": {"relaxation_and_ground_state": ["The learned potential PET-MAD, first guess at the structure, which DFT may not use (15 atoms): 17 s on 4 vCPUs (Intel Xeon).", "r²SCAN single point, 4 runs (15 atoms): from 8 s (36 k-points) to 39 s (240 k-points) on 4 vCPUs, summing to 70 s.", "r²SCAN relaxation, 2 runs (15 atoms): 5 s (60 k-points, 8 steps) and 5 s (36 k-points, 7 steps) on 16 vCPUs (AMD EPYC).", "r²SCAN single point with band energies, 3 runs (15 atoms, 64 k-points): from 7 s (bands at 37 k-points) to 48 s (bands at 203 k-points) on 4 vCPUs (Intel Xeon), summing to 66 s.", "r²SCAN+SOC single point with band energies (15 atoms, 36 k-points, bands at 15 k-points): 29 s on 4 vCPUs (Intel Xeon).", "Together these used 15 vCPU-minutes."]}}